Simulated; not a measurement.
{"formula": "Y2Ni4InGe3", "space_group": "P-4m2", "property": "orbital make-up of the electronic states", "method": {"name": "r²SCAN, with Löwdin's projections of the states", "program": "our DFT code", "known_error": "In our tests on 61 crystals, our DFT code and VASP agreed within 0.05 eV on a centre and 1 point on a share nine times in ten, but another choice of orbitals often changes a share by 10 to 60% of itself, and typically moves a centre by 0.1 eV, or by 0.3 for an early metal's d and 0.7 for a metal's p."}, "notes": ["Our DFT code projects the states on free atoms' orbitals, made orthogonal by Löwdin's method, and our own script averages over energy, so counts and shares are approximate.", "A shell's centre is the mean energy of the middle 80% of its filled states, over all its element's atoms, and its marks are the means around their 10% and 90% points. Its count includes its share of the bonds, so a formally empty shell has one too.", "Energies are from the Fermi level, and states are counted down to −12 eV, or −17 for Y 4d, In 5s, In 5p, Ge 4s and Ge 4p. A shell may have gaps between its marks, so its centre is a mean and needn't be a level. Weight in a distant band can pull a mark far out, and the centre too.", "Densities of states are of both spins, and are converged to about 5%, except beside narrow peaks and in dips. Those at the Fermi level are averaged over about 0.1 eV, so beside a steep edge they take in its tail.", "The rest of the states lies in shells that aren't named, such as most elements' outer s, or in no orbital, as between the atoms. Most metals' empty p shells aren't projected on, so their neighbours' counts and shares take in part of that weight.", "The d shell of Y is wide enough to take in part of the neighbours' states, so its weight in the filled states and at the Fermi level can be too high.", "These states are calculated without spin–orbit coupling, which would split In 5p."], "structure": {"cell": {"a": 4.073, "c": 9.957}, "sites": [["Y", "2g", 0, 0.5, 0.238], ["Ni", "1a", 0, 0, 0], ["Ni", "1b", 0.5, 0.5, 0], ["Ni", "2g", 0, 0.5, 0.6457], ["In", "1c", 0.5, 0.5, 0.5], ["Ge", "1d", 0, 0, 0.5], ["Ge", "2g", 0, 0.5, 0.8767]], "relaxed_in": "r²SCAN", "starting_structure": "a calculated one from the Alexandria database"}, "values": {"filled_shells": {"Y 4d": {"electrons_per_atom": 2.1, "centre_eV": -2.63, "lower_mark_eV": -7.7, "upper_mark_eV": -0.4}, "Ni 3d": {"electrons_per_atom": 8.9, "centre_eV": -1.98, "lower_mark_eV": -3.4, "upper_mark_eV": -0.9}, "In 5s": {"electrons_per_atom": 1.1, "centre_eV": -6.38, "lower_mark_eV": -10.2, "upper_mark_eV": -2.4}, "In 5p": {"electrons_per_atom": 2.3, "centre_eV": -3.74, "lower_mark_eV": -9.6, "upper_mark_eV": -0.6}, "Ge 4s": {"electrons_per_atom": 1.4, "centre_eV": -9.2, "lower_mark_eV": -10.6, "upper_mark_eV": -4.7}, "Ge 4p": {"electrons_per_atom": 3.1, "centre_eV": -3.45, "lower_mark_eV": -5.7, "upper_mark_eV": -0.8}}, "states_at_the_fermi_level_per_eV_per_atom": 0.53, "mean_states_per_eV_per_atom_in_ranges_from_the_fermi_level": {"−1.5 to 0 eV": 0.77, "−0.3 to 0 eV": 0.58, "0 to 0.3 eV": 0.55, "0 to 1.5 eV": 0.39}, "shares_at_the_fermi_level_percent": {"Ni 3d": 45, "Y 4d": 23, "Ge 4p": 20, "In 5p": 5, "Ge 4s": 1, "In 5s": 1, "the rest": 6}, "states_at_the_fermi_level_per_eV_per_atom_of_its_element": {"Y 4d": 0.61, "Ni 3d": 0.59, "In 5s": 0.037, "In 5p": 0.28, "Ge 4s": 0.024, "Ge 4p": 0.35}}, "ground_state": {"method": "r²SCAN", "program": "our DFT code", "energy_above_hull_meV_per_atom": 24, "magnetic_order": "none"}, "notes_on_the_results": {"notes": ["Within 1.5 eV of the Fermi level the density of states, per eV and atom and averaged over about 0.1 eV, is highest (1.65) at the lower end of that range. Within 1.5 eV of the Fermi level it is lowest (0.25) at the upper end of that range."]}, "run_times": {"this_property": ["Our DFT code, r²SCAN single point with density of states (10 atoms, 324 k-points, 1,792-point k-mesh for the density of states): 35 s on 16 vCPUs (AMD EPYC)."]}}